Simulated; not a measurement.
{"formula": "Na4LiCe3S8", "space_group": "R-3m", "property": "magnetic ground state among collinear orders", "method": {"name": "r²SCAN", "program": "dft", "known_error": "On compounds of Ce, Yb and the actinides in our tests, it told rightly whether a magnet has a net moment or is an antiferromagnet in 29 of 41, and gave moments to 30 of 43 that have no magnetic order. Its competing phases and elements may have used any of our builds. Put on one zero, their energies agreed within 0.13 meV per atom in nine of ten, but about one magnetic run in fifty ended in another state."}, "notes": ["The moments are spins alone, and a site's is that within a sphere whose radius is about 0.4 of its atom's shortest bond.", "The polarisation is averaged over about 0.1 eV.", "r²SCAN leaves the 4f electron of trivalent Ce at the Fermi level, which can make an insulator a metal. A partly filled 4f shell has several states in r²SCAN, and a calculation can end in one that is up to 0.1 eV per atom above the lowest.", "r²SCAN can give a metal moments that are too large, or that the real one lacks, and can choose the wrong order.", "The moment on Ce is the spin alone, without the orbital moment, which opposes the spin and is usually larger."], "caution": "Some of these results are doubtful; see the notes after them.", "structure": {"cell": {"a": 8.091, "c": 19.662}, "sites": [["Na", "3a", 0, 0, 0], ["Na", "9e", 0.5, 0, 0], ["Li", "3b", 0, 0, 0.5], ["Ce", "9d", 0.5, 0, 0.5], ["S", "6c", 0, 0, 0.2456], ["S", "18h", 0.1632, 0.8368, 0.0913]], "relaxed_in": "r²SCAN", "starting_structure": "a calculated one from the Alexandria database"}, "values": {"magnetic_order": "ferromagnetic", "kind_of_order_is_decided_in_this_method": false, "net_moment_μB_per_formula_unit": 1.0, "magnetisation_T": 0.031, "site_moments_μB": {"Ce": 0.39}, "spin_polarisation_at_fermi_level_percent": 100, "whole_band_gap_of_the_insulating_spin_eV": 1.76, "list_of_orders": [{"order": "spins opposed in none of the Ce–Ce pairs at 4.05 Å, all at 6.96 Å and none at 7.01 Å", "energy_meV_per_magnetic_atom": 0.0}, {"order": "parallel spins", "energy_meV_per_magnetic_atom": 0}, {"order": "spins opposed in 2/3 of the Ce–Ce pairs at 4.05 Å, 1/3 at 6.96 Å and 1/3 at 7.01 Å", "energy_meV_per_magnetic_atom": 4.1}, {"order": "spins opposed in 2/3 of the Ce–Ce pairs at 4.05 Å, 2/3 at 6.96 Å and 1/3 at 7.01 Å", "energy_meV_per_magnetic_atom": 4.1}]}, "ground_state": {"method": "r²SCAN", "program": "dft", "energy_above_hull_meV_per_atom": 20}, "notes_on_the_results": {"notes": ["By their coarse meshes of k-points, the list's energies can be several meV off.", "The magnetic order is undecided, since the lowest states are too close to rank with confidence. One of them has opposed spins and no net moment, and the values are for another.", "This is the lowest state found from seven collinear starts. The list's distances and energies, per Ce, are from rougher runs with fewer k-points, on the structure relaxed from parallel spins. With the full k-points, and relaxed only where that promised a gain, the best other state lies within 0.1 meV per Ce of it. The list leaves out further states, from +4.1 up.", "The ground state's Fermi level lies less than 0.1 eV above a gap of about 0.9 eV, with 1 electron between them for every 16 atoms, and less than 0.1 eV below a gap of about 0.4 eV, with 2 holes between them for every 16 atoms. It is a half-metal, with its gap in the minority spin."]}}